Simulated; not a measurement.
{"formula": "Zr4Ti2Ga3N3", "space_group": "C2/c", "property": "plasma frequency and Fermi velocity", "method": {"name": "r²SCAN", "program": "The DFT code and BoltzTraP2 26.3.1", "known_error": "In our tests on 28 metals, its plasma frequencies missed the measured ones by 13% in the median and were mostly too high, most of all in the magnets Fe and FeSn, at 1.7 and 2.6 times the measured."}, "notes": ["The sums over the Fermi surface are at 300 K, without spin–orbit coupling. The plasma frequency is Drude's, unscreened. All electrons are taken to have one mean free path λ, which isn't calculated. Correlations that make electrons heavier are left out."], "caution": "Some of these results are doubtful; see the notes after them.", "values": {"plasma_frequency_eV": 2.84, "rms_fermi_velocity_1e5_m_per_s": 3.53, "resistivity_times_mean_free_path_1e-16_ohm_m2": 23.3, "lowest_plasma_frequency_eV": 2.51, "highest_plasma_frequency_eV": 3.02, "resistivity_times_mean_free_path_along_best_axis_1e-16_ohm_m2": 21.2, "resistivity_times_mean_free_path_along_worst_axis_1e-16_ohm_m2": 26.3}, "structure": {"cell": {"a": 9.564, "b": 5.524, "c": 13.943, "beta": 103.27}, "sites": [["Zr", "8f", 0.1154, 0.0816, 0.0949], ["Zr", "8f", 0.217, 0.0848, 0.4051], ["Ti", "8f", 0.0572, 0.4155, 0.919], ["Ga", "4e", 0, 0.8694, 0.25], ["Ga", "8f", 0.143, 0.4402, 0.2491], ["N", "4c", 0.25, 0.25, 0], ["N", "8f", 0.081, 0.2571, 0.5]], "relaxed_in": "r²SCAN", "starting_structure": "a calculated one from the Open Quantum Materials Database"}, "ground_state": {"method": "r²SCAN", "program": "dft", "energy_above_hull_meV_per_atom": 64, "magnetic_order": "none"}, "notes_on_the_results": {"notes": ["The plasma frequency is 3.02 eV at 5° from a, 2.95 along b and 2.51 at 5° from the normal to the ab plane, with a root mean square of 2.84. On their own k-mesh, these sums have 0.37 states per eV and atom at the Fermi level.", "The resistivity times λ is 21.2 × 10⁻¹⁶ Ω m² at 11° from a, 22.9 along b and 26.3 at 11° from the normal to the ab plane, with a harmonic mean of 23.3.", "A check of the slopes at some points suggests that the interpolation makes the plasma frequency about 4% too low."]}, "run_times": {"this_property": ["r²SCAN single point with band energies, 24 runs (24 atoms, 144 k-points): from 28 s (bands at 70 k-points) to 2.0 min (bands at 909 k-points) on 16 vCPUs, summing to 26 min.", "BoltzTraP2, band interpolation and Boltzmann transport, 4 runs (24 atoms, 9 bands): from 2 s (70 irreducible k-points) to 8 s (1,214 irreducible k-points) on 4 vCPUs (AMD EPYC), summing to 16 s.", "BoltzTraP2, band interpolation and Boltzmann transport, 2 runs (24 atoms, 9 bands): 37 s (3,634 irreducible k-points) and 6.2 min (10,773 irreducible k-points) on 32 vCPUs (AMD EPYC).", "Together these used 11 vCPU-hours."]}}